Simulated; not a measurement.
{"formula": "Th(BH4)3", "space_group": "Fm-3c", "property": "orbital make-up of the electronic states", "method": {"name": "r²SCAN, with Löwdin's projections of the states", "program": "our DFT code", "known_error": "In our tests on 61 crystals, our DFT code and VASP agreed within 0.05 eV on a centre and 1 point on a share nine times in ten, but another choice of orbitals often changes a share by 10 to 60% of itself, and typically moves a centre by 0.1 eV, or by 0.3 for an early metal's d and 0.7 for a metal's p."}, "notes": ["Our DFT code projects the states on free atoms' orbitals, made orthogonal by Löwdin's method, and our own script averages over energy, so counts and shares are approximate.", "A shell's centre is the mean energy of the middle 80% of its filled states, over all its element's atoms, and its marks are the means around their 10% and 90% points. Its count includes its share of the bonds, so a formally empty shell has one too.", "Energies are from the Fermi level, and states are counted down to −12 eV, or −17 for Th 6d and B 2p. A shell may have gaps between its marks, so its centre is a mean and needn't be a level. Weight in a distant band can pull a mark far out, and the centre too.", "Densities of states are of both spins, and are converged to about 5%, except beside narrow peaks and in dips. Those at the Fermi level are averaged over about 0.1 eV, so beside a steep edge they take in its tail.", "The rest of the states lies in shells that aren't named, such as most elements' outer s, or in no orbital, as between the atoms. Most metals' empty p shells aren't projected on, so their neighbours' counts and shares take in part of that weight.", "The d shell of Th is wide enough to take in part of the neighbours' states, so its weight in the filled states and at the Fermi level can be too high.", "The f shell of Th is empty in the free atom, so its count is mixed in from other states, and its weight in the filled states and at the Fermi level depends much on the projection.", "These states are calculated without spin–orbit coupling, which would split Th 5f and Th 6d."], "caution": "The crystal's structure or ground state is in some doubt; see the notes after the results.", "values": {"filled_shells": {"Th 6d": {"electrons_per_atom": 2.1, "centre_eV": -6.1, "lower_mark_eV": -11.3, "upper_mark_eV": -0.2}, "Th 5f": {"electrons_per_atom": 0.6, "centre_eV": -3.9, "lower_mark_eV": -7.3, "upper_mark_eV": 0.0}, "B 2p": {"electrons_per_atom": 2.6, "centre_eV": -6.55, "lower_mark_eV": -7.4, "upper_mark_eV": -5.8}, "H 1s": {"electrons_per_atom": 0.9, "centre_eV": -7.27, "lower_mark_eV": -11.5, "upper_mark_eV": -5.9}}, "states_at_the_fermi_level_per_eV_per_atom": 0.25, "mean_states_per_eV_per_atom_in_ranges_from_the_fermi_level": {"−1.5 to 0 eV": 0.042, "−0.3 to 0 eV": 0.16, "0 to 0.3 eV": 0.48, "0 to 1.5 eV": 0.63}, "shares_at_the_fermi_level_percent": {"Th 5f": 40, "Th 6d": 38, "B 2p": 16, "H 1s": 3, "the rest": 2}, "states_at_the_fermi_level_per_eV_per_atom_of_its_element": {"Th 6d": 1.52, "Th 5f": 1.6, "B 2p": 0.22, "H 1s": 0.01}}, "structure": {"cell": {"a": 11.477}, "sites": [["Th", "8b", 0, 0, 0], ["B", "24c", 0.25, 0, 0], ["H", "96i", 0, 0.0888, 0.19]], "relaxed_in": "r²SCAN", "starting_structure": "a calculated one from the Alexandria database"}, "ground_state": {"method": "r²SCAN", "program": "our DFT code", "energy_above_hull_meV_per_atom": 52, "magnetic_order": "ferromagnetic"}, "notes_on_the_results": {"notes": ["Within 1.5 eV of the Fermi level the density of states, per eV and atom and averaged over about 0.1 eV, is highest (0.90) at +0.65 eV. Unaveraged, it is under 0.002, as in a gap or a very light band, from about −5.63 to −0.48 eV.", "The remaining notes are on the crystal's structure and ground state.", "DFT often gives a metal weak moments that the real one lacks, so this one's may not be real.", "The ground state's Fermi level lies about 0.5 eV above a gap of about 5.2 eV, with 2 electrons between them for every 32 atoms."]}, "run_times": {"this_property": ["Our DFT code, r²SCAN single point with density of states (32 atoms, 6×6×6 k-mesh, 10×10×10 k-mesh for the density of states, spin-polarised): 27 s on 16 vCPUs (Intel Xeon)."]}}